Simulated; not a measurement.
{"fragment": "SiCl3", "formula": "SiCl3", "face": "C54-TiSi₂(131)", "about": "Part of a network of reactions for the thermal atomic layer deposition of TiSi2 on itself. The slab was cut from the crystal at rev-vdW-DF2's lattice (a = 4.805, b = 8.267, c = 8.541 Å), and is 7.5 Å thick, with its lowest 50% of atoms held and Si and Ti outermost. In rev-vdW-DF2 its surface energy is 10% above that of the lowest face that was tried, (111), at chemical potentials midway between those of the film's equilibria with its two neighbouring solids. In rev-vdW-DF2's tests of this slab with Cl, CO and an adatom, a finer k-mesh than the energies' moved an energy of adsorption by up to 0.01 eV (0.8%), a wider cell (where the site was the same) by 0.008 eV (0.5%), and more held layers by 0.01 eV (0.7%), where the percentages are of those energies' mean size. By rev-vdW-DF2's static energies this ending would take up more Si even at the film's Si-poor limit, so a lone fragment here binds to a face that would probably be partly covered. The film is taken to be this form of the crystal, though it may grow in another, or be amorphous.", "method": "Plane-wave PAW DFT. rev-vdW-DF2 made the structures and vibrations, from starts that learned potentials proposed, and r²SCAN+rVV10, optB88-vdW and RPBE are single points on those structures. optB88-vdW is close kin to rev-vdW-DF2, so their agreement shows little, and RPBE has no dispersion, so it binds large fragments too weakly. A star marks what is adsorbed. Each fragment is alone in its cell on a clean face, where a film that grows is crowded and rough. Energies are electronic, with no zero-point energy unless they say so. The slab is Ti24Si48, with its lowest 36 atoms held, in a cell of 1.11 nm² by 25 Å, with a dipole correction. Its k-mesh is 2×2 shifted for structures and 3×3 shifted for energies, which are extrapolated from a Gaussian smearing of 0.2 eV. Each energy had a search for lower electronic states. rev-vdW-DF2's also tested for a magnet, and the other methods have spin only where it found one. Free molecules and solids were relaxed in rev-vdW-DF2 too, in cells and meshes of their own, and each method has one cutoff for them and the slab. Atoms count as bonded within 1.22 times the sum of their covalent radii plus 0.1 Å, and hollows of different stacking aren't told apart. Wavenumbers are with the slab held still, so by the reduced mass the stretch of a bond to one of its atoms is too low, by up to about half where that atom is much the lighter.", "search": "The learned potential PET-MAD relaxed 112 starts, which were made by docking it at random sites. It then tried 64 changes to the lowest. Another learned potential relaxed 144 more starts. DFT relaxed 2 of the proposed structures.", "known_errors": ["Against 9 binding energies of H, O and small molecules on Ru, Rh and Ir, derived from measurements, the mean absolute error was 0.33 eV (29% of the mean size) in rev-vdW-DF2, 0.49 (43%) in r²SCAN+rVV10, 0.33 (29%) in optB88-vdW and 0.29 (25%) in RPBE. In rev-vdW-DF2, all of them were too strong. RPBE's error is mostly that of NH₃ and two alkanes, which it binds too weakly or not at all. In rev-vdW-DF2, 7 differences between them of over 0.2 eV (0.61 on average) were 25% off, and 100% had the right sign. So rev-vdW-DF2 missed our pass mark (0.2 eV and 25%, with differences under 50% off and 85% right in sign). Trends between faces are barely tested. No measured case had a halogen, a precursor or a large ligand, or was on Mo or a compound.", "A random 75 early fragments were searched again, about three times as hard and from another seed. In rev-vdW-DF2 that found a state over 0.1 eV lower (3% of a mean formation energy) in 6 of them, by at most 0.8 eV. The larger ones among them had had about 50 to 65 starts on PET-MAD, where later ones have 112."], "first_starts_that_became_something_else_on_PET-MAD": {"SiCl* + 2 Cl*": 30, "SiCl2* + Cl*": 20, "3 Cl* + Si*": 3}, "formation_energy_eV": {"reaction": "3 HCl(g) + SiH4(g) → SiCl3* + 3.5 H2(g)", "rev-vdW-DF2": -4.48, "r²SCAN+rVV10": -4.49, "optB88-vdW": -4.54, "RPBE": -3.12, "range": "1.42 eV, 34% of their mean size (0.06 eV without RPBE)", "signs": "agree"}, "in_rev-vdW-DF2": {"bonded": "Cl to 1 Ti (×2); Si to 1 Si and 2 Ti", "bonds_to_the_slab_Å": {"Cl1–Ti(s)": [2.41], "Si2–Ti(s)": [2.56, 3.02], "Si2–Si(s)": [2.83], "Cl3–Ti(s)": [2.54]}, "own_bonds_Å": {"Cl1–Si2": 2.37, "Si2–Cl3": 2.33, "Si2–Cl4": 2.08}, "bader_charge_e": -0.81, "bader_charges_e": {"Cl1": -0.65, "Si2": 1.23, "Cl3": -0.68, "Cl4": -0.72}, "work_function_eV": {"clean": 4.38, "with_it": 4.89}, "d_band_centre_of_the_bonded_atoms_when_clean_eV": 1.04, "largest_move_of_a_slab_atom_Å": 0.18, "wavenumbers_cm-1": "57 64 75 97 141 157 163 177 198 267 302 496", "structure_Å": "Cl1 0.00 0.00 2.41; Si2 0.02 -2.28 1.75; Cl3 -2.24 -2.43 2.26; Cl4 0.76 -3.01 3.55; Ti(s) 0.21 0.19 0.03; Ti(s) 1.08 -2.73 -0.53; Si(s) -0.92 -4.21 -0.09; Ti(s) -3.37 -2.99 0.05"}, "doubts": ["Some of these results are doubtful; see the notes after them."], "notes_on_the_results": {"doubts": ["In DFT 1 of its 2 starts didn't stay whole, and the lowest of those became SiCl* + 2 Cl*, so this minimum may be a high and short-lived one, whose energy is no guide to how strongly the face binds it."]}, "run_times": ["a search for a fragment's poses with the learned potential PET-MAD (76 atoms): 493 s on 16 vCPUs (Intel Xeon).", "relaxations with a learned potential, and not DFT (76 atoms): 20 s on one shared H100.", "rev-vdW-DF2 relaxation of a slab, 3 runs (72 to 76 atoms): 31 to 185 s each on 16 vCPUs (AMD EPYC, Intel Xeon).", "rev-vdW-DF2 single point on a slab, with a search for lower electronic states, 3 runs (72 to 76 atoms): 14 to 344 s each on 16 vCPUs (AMD EPYC, Intel Xeon).", "r²SCAN+rVV10 single point on a slab, with a search for lower electronic states, 2 runs (72 to 76 atoms): 104 to 172 s each on 16 vCPUs (AMD EPYC, Intel Xeon).", "optB88-vdW single point on a slab, with a search for lower electronic states, 2 runs (72 to 76 atoms): 31 to 35 s each on 16 vCPUs (AMD EPYC).", "RPBE single point on a slab, with a search for lower electronic states, 2 runs (72 to 76 atoms): 25 to 40 s each on 16 vCPUs (AMD EPYC, Intel Xeon).", "rev-vdW-DF2 force constants of an adsorbate by finite differences in the DFT code (76 atoms): 510 s on 16 vCPUs (Intel Xeon)."]}